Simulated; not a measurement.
{"material": "Si₀.₃₇₅Ge₀.₆₂₅/Si₀.₄₆₈₇₅Ge₀.₄₀₆₂₅Sn₀.₁₂₅ on Ge(001)", "family": "junctions of silicon, germanium and tin", "design": {"substrate": "Ge", "face": "001", "first": "Si0.375Ge0.625", "second": "Si0.46875Ge0.40625Sn0.125"}, "junction": "Si₀.₃₇₅Ge₀.₆₂₅/Si₀.₄₆₈₇₅Ge₀.₄₀₆₂₅Sn₀.₁₂₅ on Ge(001)", "substrate": "Ge", "face": "001", "method": "VASP. Each layer is strained to the substrate's lattice and relaxed in r²SCAN+rVV10. Its band edges are HSE06's, plus the shift that spin–orbit coupling gives the valence edge in r²SCAN. A superlattice of the two, relaxed in r²SCAN, lines them up. An alloy's conduction edge is the centre of its lowest unfolded valley. Its valence edge comes from the centre of its cell's three top levels, split again by the standard three-band formula, with its parents' calculated splitting under this strain and the cell's own strength of spin–orbit coupling.", "check_against_measurements": {"summary": "Against 19 measured junctions on (001), the barrier for holes missed by 0.10 eV on average, which passed narrowly. Most were measured by only one laboratory each, 17 have pure silicon as one side, and only three differ in tin, by up to 10%. The four barriers for electrons all join silicon to alloys with at most 35% germanium, so those in germanium-rich or tin alloys are unchecked, as are junctions of germanium with its tin alloys, the (110) face and the gaps.", "properties": {"barrier for holes": {"bar": "met", "least_change_taken_as_resolved": "0.2 eV"}, "barrier for electrons": {"bar": "missed, with only four measured junctions against the six needed, though those were 0.05 eV off on average", "least_change_taken_as_resolved": "0.2 eV"}}}, "limits": "The atoms are at rest and the interfaces abrupt. Each layer is taken as coherent and uniform, whether or not it could be grown so. This method's gaps are mostly too small, by up to about 0.3 eV in cubic III–V compounds, 0.5 in cubic II–VI ones and 0.9 in ZnO, so it can close a narrow gap that is really open. Against the centre of the top levels in cells of 256 atoms, in r²SCAN without spin–orbit coupling, an alloy's valence edge was mostly within 0.04 eV, but up to 0.12 too low in alloys of very unlike anions, whose highest, partly localised level lay up to 0.18 above it. The small cell also mixes the valleys, so the conduction edge can lie 0.3 eV above the cell's lowest level, and is then uncertain by about 0.1.", "definition": "A barrier is the step in energy that a carrier meets in passing from the first layer into the second, as the mean of the superlattice's two interfaces. For electrons it is the second layer's conduction edge less the first's, and for holes the first layer's valence edge less the second's.", "barriers_eV": {"HSE06": {"electrons": 0.086, "holes": 0.041}, "HSE06 with spin–orbit coupling": {"electrons": 0.086, "holes": -0.015}}, "alignment_as_calculated": "of type II, with electrons in the first layer and holes in the second, whose edges lie 0.70 eV apart, though its smaller barrier is near enough to zero for the method's error to change the type", "first_layer": {"material": "Si0.375Ge0.625", "cell": "one special quasirandom structure of 32 atoms", "unstrained_a_by_Vegards_law_A": 5.568, "mean_strain_in_plane_percent": 1.47, "strain_along_growth_axis_percent": -1.3, "mean_tensile_stress_in_plane_GPa": 2.4, "mean_bond_lengths_A": {"Ge–Ge": 2.454, "Si–Ge": 2.413, "Si–Si": 2.381}, "band_gap_eV": {"HSE06": 0.75, "HSE06 with spin–orbit coupling": 0.719}, "HSE06_valleys_above_conduction_edge_eV": {"Δ": [0.29, 0.29, 0.0], "X": [0.38, 0.39, 0.14], "L": [0.34, 0.31, 0.33, 0.33], "Γ": [1.02]}, "splitting_of_top_two_valence_bands_from_its_parents_under_this_strain_eV": 0.155, "small_cells_own_highest_level_above_the_valence_edge_eV": 0.0, "structure_before_relaxing": {"cell_A": [[7.99, 0.0, 0.0], [0.0, 7.99, 0.0], [0.0, 0.0, 10.984]], "symbols": ["Si", "Ge", "Ge", "Ge", "Ge", "Ge", "Si", "Ge", "Si", "Ge", "Si", "Ge", "Ge", "Ge", "Ge", "Ge", "Si", "Si", "Si", "Ge", "Ge", "Ge", "Ge", "Si", "Si", "Ge", "Ge", "Si", "Ge", "Si", "Ge", "Si"], "positions_A": [[0.0, 0.0, 0.686], [1.998, 0.0, 2.06], [1.998, 1.998, 3.432], [0.0, 1.998, 4.806], [0.0, 0.0, 6.179], [1.998, 0.0, 7.552], [1.998, 1.998, 8.925], [0.0, 1.998, 10.298], [0.0, 3.995, 0.686], [1.998, 3.995, 2.06], [1.998, 5.993, 3.432], [0.0, 5.993, 4.806], [0.0, 3.995, 6.179], [1.998, 3.995, 7.552], [1.998, 5.993, 8.925], [0.0, 5.993, 10.298], [3.995, 0.0, 0.686], [5.993, 0.0, 2.06], [5.993, 1.998, 3.432], [3.995, 1.998, 4.806], [3.995, 0.0, 6.179], [5.993, 0.0, 7.552], [5.993, 1.998, 8.925], [3.995, 1.998, 10.298], [3.995, 3.995, 0.686], [5.993, 3.995, 2.06], [5.993, 5.993, 3.432], [3.995, 5.993, 4.806], [3.995, 3.995, 6.179], [5.993, 3.995, 7.552], [5.993, 5.993, 8.925], [3.995, 5.993, 10.298]]}, "structure_after_relaxing": {"cell_A": [[7.99, 0.0, 0.0], [0.0, 7.99, 0.0], [0.0, 0.0, 10.991]], "symbols": ["Si", "Ge", "Ge", "Ge", "Ge", "Ge", "Si", "Ge", "Si", "Ge", "Si", "Ge", "Ge", "Ge", "Ge", "Ge", "Si", "Si", "Si", "Ge", "Ge", "Ge", "Ge", "Si", "Si", "Ge", "Ge", "Si", "Ge", "Si", "Ge", "Si"], "positions_A": [[-0.025, 0.001, 0.714], [2.009, -0.031, 2.034], [2.001, 2.001, 3.412], [-0.035, 1.997, 4.776], [0.004, 0.003, 6.19], [2.011, 0.027, 7.591], [2.029, 1.995, 8.975], [0.024, 1.998, 10.331], [0.003, 3.995, 0.7], [2.009, 4.027, 2.033], [2.027, 5.989, 3.433], [0.023, 5.992, 4.783], [-0.027, 3.991, 6.207], [2.012, 3.968, 7.59], [2.024, 5.996, 8.983], [-0.013, 5.992, 10.356], [4.021, 0.004, 0.665], [5.982, 0.026, 2.026], [5.989, 1.972, 3.383], [4.031, 1.997, 4.773], [3.991, -0.024, 6.152], [5.979, -0.008, 7.568], [5.961, 2.026, 8.946], [3.973, 1.999, 10.33], [3.991, 3.992, 0.651], [5.981, 3.968, 2.026], [5.963, 6.02, 3.405], [3.974, 5.992, 4.779], [4.023, 4.019, 6.168], [5.98, 4.003, 7.566], [5.964, 5.964, 8.953], [4.007, 5.992, 10.352]]}}, "second_layer": {"material": "Si0.46875Ge0.40625Sn0.125", "cell": "one special quasirandom structure of 32 atoms", "unstrained_a_by_Vegards_law_A": 5.658, "mean_strain_in_plane_percent": -0.14, "strain_along_growth_axis_percent": -0.12, "mean_tensile_stress_in_plane_GPa": -0.0, "mean_bond_lengths_A": {"Ge–Ge": 2.457, "Ge–Sn": 2.577, "Si–Ge": 2.414, "Si–Si": 2.373, "Si–Sn": 2.556, "Sn–Sn": 2.699}, "band_gap_eV": {"HSE06": 0.878, "HSE06 with spin–orbit coupling": 0.79}, "HSE06_valleys_above_conduction_edge_eV": {"Δ": [0.08, 0.09, 0.0], "X": [0.15, 0.15, 0.04], "L": [0.31, 0.32, 0.3, 0.34], "Γ": [1.01]}, "splitting_of_top_two_valence_bands_from_its_parents_under_this_strain_eV": 0.013, "small_cells_own_highest_level_above_the_valence_edge_eV": 0.049, "structure_before_relaxing": {"cell_A": [[7.99, 0.0, 0.0], [0.0, 7.99, 0.0], [0.0, 0.0, 11.331]], "symbols": ["Si", "Si", "Ge", "Si", "Ge", "Si", "Ge", "Ge", "Si", "Sn", "Ge", "Ge", "Si", "Ge", "Si", "Si", "Ge", "Si", "Ge", "Ge", "Ge", "Si", "Si", "Si", "Si", "Si", "Sn", "Sn", "Ge", "Ge", "Si", "Sn"], "positions_A": [[0.0, 0.0, 0.708], [1.998, 0.0, 2.125], [1.998, 1.998, 3.541], [0.0, 1.998, 4.957], [0.0, 0.0, 6.374], [1.998, 0.0, 7.79], [1.998, 1.998, 9.206], [0.0, 1.998, 10.623], [0.0, 3.995, 0.708], [1.998, 3.995, 2.125], [1.998, 5.993, 3.541], [0.0, 5.993, 4.957], [0.0, 3.995, 6.374], [1.998, 3.995, 7.79], [1.998, 5.993, 9.206], [0.0, 5.993, 10.623], [3.995, 0.0, 0.708], [5.993, 0.0, 2.125], [5.993, 1.998, 3.541], [3.995, 1.998, 4.957], [3.995, 0.0, 6.374], [5.993, 0.0, 7.79], [5.993, 1.998, 9.206], [3.995, 1.998, 10.623], [3.995, 3.995, 0.708], [5.993, 3.995, 2.125], [5.993, 5.993, 3.541], [3.995, 5.993, 4.957], [3.995, 3.995, 6.374], [5.993, 3.995, 7.79], [5.993, 5.993, 9.206], [3.995, 5.993, 10.623]]}, "structure_after_relaxing": {"cell_A": [[7.99, 0.0, 0.0], [0.0, 7.99, 0.0], [0.0, 0.0, 11.303]], "symbols": ["Si", "Si", "Ge", "Si", "Ge", "Si", "Ge", "Ge", "Si", "Sn", "Ge", "Ge", "Si", "Ge", "Si", "Si", "Ge", "Si", "Ge", "Ge", "Ge", "Si", "Si", "Si", "Si", "Si", "Sn", "Sn", "Ge", "Ge", "Si", "Sn"], "positions_A": [[-0.0, 0.016, 0.667], [1.924, 0.053, 2.1], [1.949, 1.898, 3.629], [-0.011, 2.003, 4.989], [-0.009, 0.062, 6.419], [1.962, 0.018, 7.832], [2.001, 1.972, 9.227], [-0.026, 1.976, 10.575], [-0.097, 3.995, 0.551], [1.97, 3.966, 2.065], [1.899, 6.116, 3.5], [0.046, 5.991, 5.054], [0.012, 3.942, 6.349], [1.932, 3.969, 7.804], [1.869, 6.01, 9.131], [-0.025, 6.023, 10.569], [3.975, 0.13, 0.773], [6.047, 0.118, 2.017], [6.058, 1.993, 3.517], [4.019, 1.967, 4.974], [4.006, 0.093, 6.549], [6.031, 0.031, 7.834], [5.997, 1.955, 9.201], [4.026, 1.988, 10.553], [4.105, 3.851, 0.653], [6.034, 3.859, 1.975], [6.078, 5.975, 3.382], [3.938, 6.026, 5.027], [3.986, 3.905, 6.465], [6.058, 3.96, 7.804], [6.116, 6.031, 9.102], [4.012, 5.992, 10.558]]}}, "superlattice_before_relaxing": {"cell_A": [[7.99, 0.0, 0.0], [0.0, 7.99, 0.0], [0.0, 0.0, 33.44]], "symbols": ["Si", "Ge", "Ge", "Ge", "Ge", "Ge", "Si", "Ge", "Si", "Ge", "Si", "Ge", "Ge", "Ge", "Ge", "Ge", "Si", "Si", "Si", "Ge", "Ge", "Ge", "Ge", "Si", "Si", "Ge", "Ge", "Si", "Ge", "Si", "Ge", "Si", "Si", "Ge", "Ge", "Ge", "Si", "Ge", "Si", "Ge", "Si", "Si", "Si", "Ge", "Si", "Ge", "Ge", "Si", "Si", "Si", "Ge", "Si", "Ge", "Si", "Ge", "Ge", "Si", "Sn", "Ge", "Ge", "Si", "Ge", "Si", "Si", "Ge", "Si", "Ge", "Ge", "Ge", "Si", "Si", "Si", "Si", "Si", "Sn", "Sn", "Ge", "Ge", "Si", "Sn", "Si", "Si", "Ge", "Si", "Si", "Sn", "Ge", "Ge", "Ge", "Si", "Ge", "Ge", "Si", "Si", "Sn", "Sn"], "positions_A": [[7.965, 0.001, 0.714], [2.009, 7.959, 2.034], [2.001, 2.001, 3.412], [7.955, 1.997, 4.776], [0.004, 0.003, 6.19], [2.011, 0.027, 7.591], [2.029, 1.995, 8.975], [0.024, 1.998, 10.331], [0.003, 3.995, 0.7], [2.009, 4.027, 2.033], [2.027, 5.989, 3.433], [0.023, 5.992, 4.783], [7.963, 3.991, 6.207], [2.012, 3.968, 7.59], [2.024, 5.996, 8.983], [7.977, 5.992, 10.356], [4.021, 0.004, 0.665], [5.982, 0.026, 2.026], [5.989, 1.972, 3.383], [4.031, 1.997, 4.773], [3.991, 7.966, 6.152], [5.979, 7.982, 7.568], [5.961, 2.026, 8.946], [3.973, 1.999, 10.33], [3.991, 3.992, 0.651], [5.981, 3.968, 2.026], [5.963, 6.02, 3.405], [3.974, 5.992, 4.779], [4.023, 4.019, 6.168], [5.98, 4.003, 7.566], [5.964, 5.964, 8.953], [4.007, 5.992, 10.352], [7.965, 0.001, 11.704], [2.009, 7.959, 13.024], [2.001, 2.001, 14.403], [7.955, 1.997, 15.767], [0.003, 3.995, 11.69], [2.009, 4.027, 13.024], [2.027, 5.989, 14.424], [0.023, 5.992, 15.773], [4.021, 0.004, 11.656], [5.982, 0.026, 13.017], [5.989, 1.972, 14.374], [4.031, 1.997, 15.764], [3.991, 3.992, 11.642], [5.981, 3.968, 13.017], [5.963, 6.02, 14.396], [3.974, 5.992, 15.77], [7.99, 0.016, 17.153], [1.924, 0.053, 18.586], [1.949, 1.898, 20.115], [7.979, 2.003, 21.475], [7.981, 0.062, 22.905], [1.962, 0.018, 24.319], [2.001, 1.972, 25.713], [7.964, 1.976, 27.061], [7.894, 3.995, 17.037], [1.97, 3.966, 18.551], [1.899, 6.116, 19.987], [0.046, 5.991, 21.54], [0.012, 3.942, 22.835], [1.932, 3.969, 24.29], [1.869, 6.01, 25.617], [7.966, 6.023, 27.055], [3.975, 0.13, 17.259], [6.047, 0.118, 18.503], [6.058, 1.993, 20.003], [4.019, 1.967, 21.461], [4.006, 0.093, 23.035], [6.031, 0.031, 24.32], [5.997, 1.955, 25.687], [4.026, 1.988, 27.039], [4.105, 3.851, 17.139], [6.034, 3.859, 18.461], [6.078, 5.975, 19.868], [3.938, 6.026, 21.513], [3.986, 3.905, 22.951], [6.058, 3.96, 24.29], [6.116, 6.031, 25.588], [4.012, 5.992, 27.044], [7.99, 0.016, 28.456], [1.924, 0.053, 29.889], [1.949, 1.898, 31.418], [7.979, 2.003, 32.778], [7.894, 3.995, 28.34], [1.97, 3.966, 29.854], [1.899, 6.116, 31.289], [0.046, 5.991, 32.843], [3.975, 0.13, 28.562], [6.047, 0.118, 29.806], [6.058, 1.993, 31.306], [4.019, 1.967, 32.763], [4.105, 3.851, 28.442], [6.034, 3.859, 29.764], [6.078, 5.975, 31.171], [3.938, 6.026, 32.816]]}, "superlattice_after_relaxing": {"cell_A": [[7.99, 0.0, 0.0], [0.0, 7.99, 0.0], [0.0, 0.0, 33.44]], "symbols": ["Si", "Ge", "Ge", "Ge", "Ge", "Ge", "Si", "Ge", "Si", "Ge", "Si", "Ge", "Ge", "Ge", "Ge", "Ge", "Si", "Si", "Si", "Ge", "Ge", "Ge", "Ge", "Si", "Si", "Ge", "Ge", "Si", "Ge", "Si", "Ge", "Si", "Si", "Ge", "Ge", "Ge", "Si", "Ge", "Si", "Ge", "Si", "Si", "Si", "Ge", "Si", "Ge", "Ge", "Si", "Si", "Si", "Ge", "Si", "Ge", "Si", "Ge", "Ge", "Si", "Sn", "Ge", "Ge", "Si", "Ge", "Si", "Si", "Ge", "Si", "Ge", "Ge", "Ge", "Si", "Si", "Si", "Si", "Si", "Sn", "Sn", "Ge", "Ge", "Si", "Sn", "Si", "Si", "Ge", "Si", "Si", "Sn", "Ge", "Ge", "Ge", "Si", "Ge", "Ge", "Si", "Si", "Sn", "Sn"], "positions_A": [[7.955, 0.032, 0.704], [1.985, 8.005, 2.068], [1.969, 2.004, 3.482], [7.949, 2.005, 4.852], [0.004, -0.01, 6.221], [2.018, 0.024, 7.611], [2.032, 1.998, 8.991], [0.029, 2.0, 10.352], [0.019, 3.968, 0.642], [1.986, 3.978, 2.052], [2.023, 5.985, 3.415], [0.03, 5.987, 4.792], [7.965, 4.007, 6.246], [2.018, 3.972, 7.611], [2.029, 5.993, 9.003], [7.978, 5.989, 10.369], [4.04, 0.116, 0.79], [6.015, 0.046, 2.081], [6.023, 1.986, 3.426], [4.037, 2.003, 4.787], [3.993, 7.963, 6.158], [5.975, 7.973, 7.589], [5.96, 2.025, 8.966], [3.97, 2.002, 10.351], [3.984, 3.88, 0.715], [6.012, 3.953, 2.023], [5.971, 6.01, 3.41], [3.971, 5.987, 4.774], [4.024, 4.023, 6.183], [5.976, 4.009, 7.591], [5.959, 5.962, 8.978], [4.006, 5.988, 10.37], [7.973, -0.005, 11.714], [2.016, 7.943, 13.04], [2.01, 1.995, 14.385], [7.962, 1.968, 15.725], [0.002, 4.0, 11.715], [2.01, 4.04, 13.048], [2.027, 5.992, 14.478], [-0.003, 6.019, 15.818], [4.015, -0.003, 11.659], [5.977, 0.023, 12.998], [5.98, 1.944, 14.364], [4.022, 1.99, 15.765], [3.992, 3.998, 11.667], [5.98, 3.971, 13.047], [5.961, 6.049, 14.402], [3.999, 5.994, 15.814], [7.997, 0.052, 17.182], [1.937, 0.038, 18.586], [1.976, 1.898, 20.094], [7.974, 2.005, 21.425], [7.978, 0.076, 22.885], [1.959, 0.021, 24.299], [2.002, 1.972, 25.691], [7.966, 1.976, 27.039], [7.888, 3.946, 17.067], [1.984, 3.976, 18.542], [1.878, 6.112, 19.992], [0.042, 5.991, 21.553], [0.009, 3.931, 22.815], [1.928, 3.967, 24.269], [1.865, 6.011, 25.593], [7.967, 6.024, 27.031], [3.973, -0.005, 17.223], [6.036, 0.105, 18.491], [6.018, 1.995, 19.975], [4.016, 1.966, 21.467], [4.006, 0.087, 23.025], [6.032, 0.034, 24.306], [5.996, 1.957, 25.671], [4.025, 1.992, 27.016], [4.1, 3.995, 17.091], [6.009, 3.877, 18.45], [6.094, 5.978, 19.871], [3.937, 6.026, 21.494], [3.986, 3.911, 22.94], [6.06, 3.958, 24.273], [6.119, 6.03, 25.567], [4.01, 5.989, 27.019], [7.991, 0.014, 28.429], [1.927, 0.052, 29.855], [1.939, 1.889, 31.388], [7.977, 1.978, 32.77], [7.898, 3.997, 28.312], [1.966, 3.968, 29.837], [1.908, 6.126, 31.264], [0.035, 6.017, 32.79], [3.976, 0.133, 28.53], [6.046, 0.12, 29.772], [6.068, 1.993, 31.271], [4.022, 1.968, 32.709], [4.101, 3.85, 28.422], [6.039, 3.856, 29.73], [6.065, 5.974, 31.126], [3.945, 6.022, 32.803]]}, "run_times": ["r²SCAN+rVV10 relaxation of a strained layer in VASP, 2 runs (32 atoms): 1,155 to 1,451 s each on 16 vCPUs (Intel Xeon).", "r²SCAN and HSE06 levels of a strained layer in VASP, 2 runs (32 atoms): 1,655 to 2,320 s each on 16 vCPUs (AMD EPYC, Intel Xeon).", "r²SCAN levels of a strained layer, without and with spin–orbit coupling, in VASP, 2 runs (32 atoms): 476 to 576 s each on 16 vCPUs (AMD EPYC, Intel Xeon).", "r²SCAN relaxation of the superlattice in VASP, 2 runs (96 atoms): 578 to 4,805 s each on 60 vCPUs (AMD EPYC)."]}